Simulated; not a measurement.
{"film": "amorphous In–Ga–Zn oxide (In:Ga:Zn = 2:1:1)", "defect": "one H in an oxygen vacancy", "series": "Single H atoms in oxygen vacancies in amorphous In–Ga–Zn oxide (In:Ga:Zn = 2:1:1), from site to site", "method": "Plane-wave PAW DFT in our DFT code, at the one k-point (¼, ¼, ¼) and at the film's own fixed lattice. r²SCAN found the structures, with the middle of a smooth cutoff at 330 eV in the searches and then at 540 eV. HSE06, DD-PBE0 and HISS are single points at those structures, at 510 eV. DD-PBE0 has 1/ε∞ = 0.267 of exact exchange, by the film's calculated ε∞, and HISS is a double range-separated hybrid. An even number of electrons was relaxed without spin, and then tested for a lower magnetic state in r²SCAN, but in the hybrids only at saddles with a narrow gap. \"HSE06, relaxed\" is no single point, but has each structure converged again in HSE06. At each charge DFT relaxed starting structures about the site, and for a full shell that stayed there a learned potential proposed more. The lowest form at the site was taken, which needn't be the lowest in the cell. Where hops were searched, it then settled, step by step, into any lower minimum that it reaches with its electrons kept, either over less than 0.2 eV or, if that minimum is no hop away, by a way no higher than its lowest hop. Values are for the settled form unless they say otherwise. Only forms with the H on metal were searched, and a hydroxyl beside trapped electrons may lie lower. Further electrons count as the defect's if a metal within 4.2 Å of the H has a good share of them, so their trap may be a new bond beside it. Some starts at −1 moved metals or an O by 1 to 3 Å to make room for one, and how fast such a form arises is unknown. The learned potential followed up only the first round of those starts, and only where that gave a new or lower form. A formation energy has the Fermi level at the conduction edge, counts O from ½O₂ and H from ½H₂ at rest, and has Kumagai and Oba's correction for a charge's images. A level (q/q′) is the Fermi level at which those charges tie. Levels are counted from the same method's conduction edge in the perfect cell, with its atoms at rest, so a negative one is in the gap and a positive one in the band. That edge is at Γ, from a 2×2×2 mesh. Electrons that spread over more than a quarter of the atoms are the band's, and give no value. Atoms' shares and charges, lengths and harmonic wavenumbers are r²SCAN's. A free energy adds the ideal gas and three modes for each atom that comes or goes, and no other change in the film's vibrations or edges. To see whether the glass itself had relaxed, each full shell's form was undone, with any missing O put back in the best of up to 25 holes. A form one hop away wasn't, and may include such a gain. It's the end of one of the lowest few hops, and others may end lower. In, Ga and Zn count as bonded to O within 2.65, 2.35 and 2.5 Å, and to H within 2.45, 2.2 and 2.25. A bond to O is broken or made if it passes that by 0.15 Å on both sides. Coordinates are in Å from the O, the vacant site, the H or the middle of two H.", "film's_making": "The film is modelled by 8 cubic, periodic and stoichiometric cells of 171 atoms, with no surface and no hydrogen of their own. A learned potential cooled each from a melt, at 10 K/ps from 1,900 to 700 K, at no pressure. r²SCAN relaxed the cells to zero pressure, though a cube keeps a shear stress of about 1 GPa, and aged them: it put a vacancy (neutral, and +2) or a proton at each O, or a hydride beside each metal atom, relaxed, undid that and relaxed again, and kept any form that was over 0.04 eV lower with no O–O or metal–metal bond. A wider search can still find lower ones. A sputtered or ALD film isn't made so, and its structure may differ.", "known_errors": "At 34 sites r²SCAN's search was repeated with twice the effort and another seed. Of their 60 forms, 49 kept their energy within 0.05 eV. Seven came out lower, by up to 0.4 eV (about 30% of r²SCAN's gap), and four higher, by up to 0.75. Forms in five compositions were relaxed again in cells eight times as large, in r²SCAN at the lower cutoff and with no new search. Some bare vacancies then gave their electrons to the band, and fell by 0.4 to 1.5 eV (30% of r²SCAN's gap or more), so the small cell can hold forms that a film wouldn't. They were all three neutral ones whose filled level lay within 0.3 eV of the conduction edge, three of 13 from there to 0.7, and seven of nine at +1 within 0.6, but none of 13 deeper forms. With electrons kept at the defect, 39 levels moved by 0.05 eV (root mean square; 4% of that gap), and 81 formation energies by 0.06, but 20 others, in which more than five atoms move over 0.5 Å, by 0.18 (15%). At the same structures, 16 r²SCAN levels differed in VASP by 0.04 eV, and 40 formation energies by 0.07 (root mean squares; 3 and 5% of the gap). From each method's conduction edge, 29 levels lay on average 0.57 eV higher in r²SCAN than in the RPA with G₀W₀'s edge, and 0.40 higher in HSE06 (19 and 14% of G₀W₀'s gap). DD-PBE0's and HISS's differed from the RPA's by 2 and 5% of it (root mean squares), though their gaps are 17% wider. Those tests were made before starts that rearrange the film were added at −1. With about twice the starts, that form's energy then stayed within 0.05 eV at 11 of 16 sites, fell at two, by up to 0.7 eV (about half of r²SCAN's gap), and rose at three, by up to 0.5. In cells eight times as large, 20 forms with two electrons trapped beside one H were relaxed again too. Five of the nine whose filled level lay over r²SCAN's conduction edge or within 0.3 eV of it gave them to the band, but none of 11 deeper ones. With their electrons kept, their levels moved by 0.05 eV (root mean square; 3% of r²SCAN's gap). ", "lab_check": "We found no measured thermodynamic level or formation energy of this defect in an amorphous film, so those and their trends with composition are unchecked. In crystalline ZnO, r²SCAN makes H on an O site a shallow donor, as is observed. Five of hydrogen's harmonic wavenumbers in crystalline ZnO and In₂O₃ were 5.3% from measured ones in r²SCAN (root mean square, with the stretches' anharmonicity taken out), which just misses our bar of 5%. This defect's two were 8% low and 5% high. HSE06's gap of amorphous InGaZnO₄ is 21% under measured ones, and DD-PBE0's and HISS's are 8 to 9% over.", "cell": {"atoms": "In36 Ga18 Zn18 O99", "side_Å": 13.11, "film's_density_g/cm³": 6.1}, "site": "cell 7, site 149 (In3Zn), an O that was chosen at random, apart from its cell's others", "that_O_in_the_perfect_film": {"its_metals_(and_how_many_O_each_has)": "Zn at 1.99 Å (4 O), In at 2.09 Å (5 O), In at 2.16 Å (5 O), In at 2.34 Å (6 O)", "Bader_charge_e": -1.29, "electron's_potential_energy_over_the_mean_at_O_eV": 0.42}, "cell's_gap_eV": {"HSE06": 2.47, "DD-PBE0": 3.33, "HISS": 3.39, "HSE06, relaxed": 2.51}, "calculated_static_permittivity_in_the_correction": 13.8, "charges": [{"charge": "+1", "starting_structures": "28", "hydrogen_is": "H on metal", "hydrogen": [{"nearest_O_Å": 2.525, "its_metals": "In at 1.80 Å (4 O)", "Bader_charge_e": -0.43}], "from_the_chosen_site_Å": 0.12, "film's_change": {"furthest_move": "Zn by 1.03 Å", "move_over_0.5_Å": "2 Zn, 1 O and 1 In", "bonds_broken": "2 In–O and 1 Zn–O", "bonds_made": "2 In–O and 3 Zn–O"}, "H's_wavenumbers_cm⁻¹": [1535, 741, 566], "of_which_the_images'_correction_in_r²SCAN_eV": 0.08, "to_add_for_a_free_energy_eV": {"note": "Those two gases can't be in equilibrium together. In H₂, water sets a far lower potential for O, which wasn't calculated."}}, {"charge": "0", "starting_structures": "7, of which 6 gave electrons to the conduction band", "hydrogen_is": "H on metal", "hydrogen": [{"nearest_O_Å": 2.564, "its_metals": "Zn at 1.65 Å (3 O), In at 2.02 Å (4 O)", "Bader_charge_e": -0.46}], "trapped_electrons": {"of_the_highest_filled_level": "In with 4 O has 24% (and gains 0.38 e), In with 5 O has 7% (and gains 0.15 e)", "closest_of_those_metals": "In–In at 3.44 Å, against 3.41 in the perfect film"}, "from_the_chosen_site_Å": 0.21, "film's_change": {"furthest_move": "O by 3.48 Å", "move_over_0.5_Å": "8 O, 4 Zn and 2 In", "bonds_broken": "3 In–O and 3 Zn–O", "bonds_made": "4 In–O, 3 Ga–O and 4 Zn–O"}, "trapped_electrons'_Kohn–Sham_level_eV": {"r²SCAN": 0.05, "HSE06": -0.4, "DD-PBE0": -1.16, "HISS": -0.9, "HSE06, relaxed": -0.47}}, {"charge": "−1", "starting_structures": "119, of which 96 gave electrons to the conduction band, 3 trapped their charge elsewhere in the film, 2 went to another place or bonding and 2 were passed over, as undoing such a form left the glass itself lower", "hydrogen_is": "H on metal", "hydrogen": [{"nearest_O_Å": 2.539, "its_metals": "In at 1.82 Å (4 O), In at 2.26 Å (5 O)", "Bader_charge_e": -0.45}], "trapped_electrons": {"of_the_highest_filled_level": "In with 4 O has 16% (and gains 0.57 e), Ga with 4 O has 12% (and gains 0.39 e), In with 5 O has 6% (and gains 0.18 e)", "closest_of_those_metals": "In–Ga at 2.87 Å, against 3.50 in the perfect film"}, "from_the_chosen_site_Å": 0.18, "film's_change": {"furthest_move": "O by 2.20 Å", "move_over_0.5_Å": "4 O, 1 In and 1 Zn", "bonds_broken": "1 In–O, 1 Ga–O and 1 Zn–O", "bonds_made": "3 In–O and 3 Zn–O"}, "H's_wavenumbers_cm⁻¹": [1504, 823, 559], "trapped_electrons'_Kohn–Sham_level_eV": {"r²SCAN": -0.21, "HSE06": -0.78, "DD-PBE0": -1.55, "HISS": -1.28, "HSE06, relaxed": -0.85}, "of_which_the_images'_correction_in_r²SCAN_eV": 0.06, "to_add_for_a_free_energy_eV": {"note": "Those two gases can't be in equilibrium together. In H₂, water sets a far lower potential for O, which wasn't calculated."}}], "stable_charge_at_the_conduction_edge,_before_any_hop": {"r²SCAN": "+1", "HSE06": "+1", "DD-PBE0": "+1", "HISS": "+1", "HSE06, relaxed": "+1"}, "those_methods_agree_on_it": true, "formation_energy_of_this_site's_vacancy_with_no_H,_before_any_settling_elsewhere,_by_charge_eV": {"+2": {"r²SCAN": 1.98, "HSE06": 2.11, "DD-PBE0": 2.88, "HISS": 3.17, "HSE06, relaxed": 2.16}, "0": {"r²SCAN": 3.35, "HSE06": 3.23, "DD-PBE0": 3.31, "HISS": 3.85, "HSE06, relaxed": 3.21}}, "energy_of_filling_it_from_H₂,_for_each_H,_with_electrons_at_the_conduction_edge_eV": {"from charge 0 to +1": {"r²SCAN": -1.02, "HSE06": -0.95, "DD-PBE0": -0.65, "HISS": -0.94, "HSE06, relaxed": -0.89}, "from charge +2 to +1": {"r²SCAN": 0.35, "HSE06": 0.17, "DD-PBE0": -0.21, "HISS": -0.25, "HSE06, relaxed": 0.16}}, "notes": ["At charge +1, the film doesn't go back once the defect is undone, but in r²SCAN stays 0.07 eV over where it began.", "At charge 0, in r²SCAN, HSE06 and relaxed HSE06, the highest filled level lies over the conduction edge or within 0.6 eV of it, so in a larger cell the band may take its electrons.", "At charge −1, in r²SCAN, the highest filled level lies over the conduction edge or within 0.3 eV of it, so in a larger cell the band may take its electrons.", "At charge −1, a start whose charge was trapped further off, and so doesn't count as this defect's, lay 1.0 eV lower in the search.", "At charge −1, a start in which the vacancy or its H went to another place or bonding lay 0.9 eV lower in the search."], "note_on_the_runs": "A run of rough relaxations has up to four, with the time of all and the steps of the longest.", "run_times": ["rough r²SCAN relaxations of a search, in our DFT code, 20 runs (171 atoms): 77 to 698 s each on 8 vCPUs (AMD EPYC, Intel Xeon).", "relaxations with a learned potential, and not DFT, 2 runs (171 atoms): 7 s each on one shared H100.", "rough r²SCAN relaxations of a search, in our DFT code, 70 runs (171 atoms): 193 to 2,347 s each on 4 vCPUs (AMD EPYC, AMD EPYC 9755, Intel Xeon).", "r²SCAN relaxation and single point, in our DFT code, 5 runs (171 atoms): 220 to 1,014 s each on 8 vCPUs (AMD EPYC, AMD EPYC 9755, Intel Xeon).", "single points in HSE06, DD-PBE0, HISS, with the search for lower states, in our DFT code, 3 runs (171 atoms): 40 to 145 s each on one H100.", "HSE06 relaxation and single point, in our DFT code, 3 runs (171 atoms): 25 to 62 s each on one H100.", "single points in HSE06, DD-PBE0, HISS, with the search for lower states, in our DFT code, 2 runs (171 atoms): 38 to 41 s each on one H200.", "HSE06 relaxation and single point, in our DFT code, 2 runs (171 atoms): 22 to 23 s each on one H200.", "r²SCAN force constants by finite differences, in our DFT code, 3 runs (171 atoms): 220 to 302 s each on 8 vCPUs (AMD EPYC, AMD EPYC 9755).", "the molecule O₂ in each method, in our DFT code (2 atoms): 291 s on 8 vCPUs (AMD EPYC).", "the molecule H₂ in each method, in our DFT code (2 atoms): 179 s on 8 vCPUs (AMD EPYC).", "r²SCAN relaxation and single point, in our DFT code (171 atoms): 12 s on one H200.", "single points in r²SCAN, HSE06, DD-PBE0, HISS, with the search for lower states, in our DFT code (171 atoms): 121 s on one H200.", "single points in HSE06, with the search for lower states, in our DFT code (171 atoms): 41 s on one H200."]}